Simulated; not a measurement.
{"title": "A matched pair for the selective deposition of HfO₂: Hf(OiPr)₄, with SiMe₃(NMe₂) as the inhibitor, on Ru(0001) and on HfO₂", "precursor": "Hf(OiPr)₄ [tetraisopropoxohafnium]", "inhibitor": "SiMe₃(NMe₂) [(dimethylamino)trimethylsilane]", "co-reactant": "H₂O [water]", "series": ["Selective deposition: each precursor, after SiMe₃(NMe₂) [(dimethylamino)trimethylsilane], on two surfaces. The first is bare Ru(0001), and the second is amorphous HfO₂ with 6.7 OH per nm²", "Selective deposition: Hf(OiPr)₄ [tetraisopropoxohafnium], after each inhibitor, on two surfaces. The first is bare Ru(0001), and the second is amorphous HfO₂ with 6.7 OH per nm²"], "method": "Plane-wave PAW DFT, on periodic slabs. Learned potentials quenched any glass and proposed the poses and paths, and r²SCAN+rVV10 refined the lowest, so it gives the structures, bond lengths and charges. The other functionals' energies are single points on those structures, with hybrids only where the slab has a gap. A lower pose or path may exist, and only a few sorts of first reaction were searched. On a layer those were up to three sorts at what is left of the surface, and one attack on the inhibitor.", "known_errors": "Such calculations failed our test of whether they predict a measured selectivity. A kinetic rule, which we fixed beforehand, turned their energies into a call of growth on one surface, on the other, or with no selectivity. It was right for 22 of 50 published cases (44%), where always saying “no selectivity” is right for 25. Of the 25 selective cases it got 6 and had 3 backwards, and it called 9 of the other 25 selective. Where all the functionals agreed it was right for 19 of 38. On 24 further cases it got 11, as does that same guess. This tests the slabs, the energies and that rule together, and says nothing of any one energy's accuracy. The simpler comparisons of rates that are given here weren't tested themselves, and neither they nor the methods' agreement should be read as a forecast of whether or where a film grows. Each surface is one small, ideal patch, which is taken to stay as it is. A rate is that of the most reactive site that was found, however scarce, so a face with few such sites can seem as reactive as one with many. Steps, grain boundaries, dirt, later reactions, the precursor's decomposition in the gas and the growth of nuclei are left out, so a ratio of first steps' rates isn't a film's selectivity. This method's transition states missed our check against measurements: r²SCAN+rVV10 put 18 of 19, mostly of small molecules on silicon and metals, lower against the gas than experiments do, and was off by 0.38 eV on average (76% of their mean size, or 3.7 decades in a rate at 250 °C), and rev-vdW-DF2 by 0.30 eV (59%). A second check judged r²SCAN+rVV10's mean errors by pass marks that we fixed beforehand. Its measurements are mostly of small molecules, and its desorptions mostly of weakly bound ones, near 200 K. The 55 free-energy barriers to desorption from metals were 22% off, mostly too high, which passes, but is no better than guessing one value for all (rev-vdW-DF2 was 30% off, mostly too low, and misses). Without Au and Ag r²SCAN+rVV10's error is 32%, which would miss. The 31 on bare oxides and graphite were 18% off, which passes (rev-vdW-DF2 was 29% off, and misses). The 20 prefactors of desorption were 1.5 decades off, mostly too high, which only just passes, but is no better than guessing one value for all. The 16 free-energy barriers to a first reaction on metals were 26% off, mostly too low, which misses (rev-vdW-DF2 was 26% off, mostly too low, and misses). The 14 free-energy barriers to a layer's decomposition on metals were 51% off, mostly too high, which misses, and is no better than guessing one value for all (rev-vdW-DF2 was 50% off, and misses). The worst was four times too high, in a perfect layer that left its fragments no free site, and 3 more layers gave no value. The 10 chances that a precursor reacts at a collision were 4.2 decades off, too high in 8, which misses, and is no better than guessing one value for all (rev-vdW-DF2 was 4.0 decades off, too high in 8, and misses). About half of those references are our estimates from the dose that saturates a face, whereas the calculation is for its best site. The 12 chances that H₂ or CH₄ reacts at a collision with a metal were 1.6 decades off, too high in 12, which passes (rev-vdW-DF2 was 1.0 decades off, too high in 10, and passes). The 43 full layers' densities were 27% off, which misses. On metals the outcome was right for 42 of 43 molecules that react on heating, and 18 of 27 that leave whole, which misses. Another 5 of its slowest cases hadn't ended. No rate was checked for a precursor of Mo, Ru or Hf, on a native oxide, or for any precursor on a layer.", "definitions": "Energies are electronic ones, in eV, with no zero-point term. A binding energy, a top and a reaction energy count from the surface and the molecule apart, and are negative where they lie lower. A reaction's top is its highest saddle, or what stands in for one, and its products may lie higher still. Its barrier is that top above the whole molecule's bound state, as it's given. No barrier was searched between that state and the gas or a path's start, so the desorption barrier is taken as the binding's size. A reaction's values are those of the site where its path was followed, and its product may lie lower at another. A table of the fastest reaction's rates takes each method's own fastest at each temperature. But on a layer each reaction's way in from the gas was followed too, and gives the top where it's the harder step. A layer's loss counts from the intact layer, with any co-reactant apart. It's that of one of the better-held molecules, so a weaker one may go sooner, and the last ones later. A method that has no value for it is given r²SCAN+rVV10's in the fates. Those and the uptakes are a freshly dosed layer's, before any co-reactant. A star marks what is bound to the surface, and ·H a molecule or ligand that has taken up a hydrogen.", "rates": {"about": "Rates are by transition-state theory, from each named method's energies on r²SCAN+rVV10's structures, with a value for each temperature. The spread is the range of the methods' logarithms. rev-vdW-DF2 and optB88-vdW are close kin, so their agreement shows little. Gases are ideal, with their translation, rigid rotation, symmetry number and spin. Calculated vibrations are r²SCAN+rVV10's harmonic ones, of the whole molecule and of the surface's light atoms that it engages. A small imaginary one counts as real, and any under 50 cm⁻¹ is raised to that. Estimated vibrations come from a rule of ours, which turns a gas's rigid motions into soft vibrations and is fitted to calculated ones, so their prefactors are only typical ones. On 919 calculated states, most of them outside that fit, it misses the free energy's thermal part by 12% on average (about 13-fold in a rate at 280 °C), and by far more with bulky ligands, so it's shifted to match a like calculated state where there is one. For a bulky precursor that is bonded or reacting on an insulator's layer, that shift instead comes from fits of ours to how tightly its structure is held, made on about 4,000 calculated states. With each face left out in turn, they miss those states' thermal part by 5% on average (about threefold in a rate at 250 °C). They're less sure in the most crowded states, and at a top that is no saddle. On a conductor's layer the same fits are used, and are less sure, since they were made on insulators. They're corrected there by half of their mean miss on the clean face, for that precursor or else for others. Every site is taken to cover 0.2 nm², to match the calculated one, to ignore its neighbours and to trap each molecule that strikes it while it's empty. Desorption follows from that by detailed balance. “At once” marks a constant over kT/h, about 10¹³ s⁻¹, where this theory fails and no spread is given. A reaction's rate is how fast an unreacted site is converted for good, if that were its only reaction. A product can fall back until its by-product leaves, or until a further step uses it up, which is assumed to take a second. Only the time that a site spends unreacted is counted, so a rate can exceed that step's. A reaction with no barrier, whose product lies below the bound molecule, is taken straight from the gas, with no wait as that molecule, so its rate is an upper limit. A layer's group that leaves as a molecule counts as lost only once it's in the gas. An H atom that splits off an arriving molecule on a metal is assumed not to return. The rate includes the wait for a molecule, so it can't exceed the collisions, and methods that all reach that limit may still differ on the barrier. Tunnelling, other conformers and a weakly bound molecule's free gliding are left out, so the spread isn't the whole error. These are single steps on an ideal face, and not rates of growth.", "celsius": [150, 250, 350], "pressures_Pa": {"precursor": 10, "inhibitor": 100, "co-reactant": 100}}, "surfaces": {"Ru(0001)": {"is": "bare Ru(0001)", "work_function_eV": {"r²SCAN+rVV10": 5.14}}, "HfO₂": {"is": "amorphous HfO₂ with 6.7 OH per nm²", "note": "This is one patch of 1.2 nm² of one glass, whose sites differ from each other and from other patches'.", "slab's_band_edges_from_the_vacuum_eV": {"r²SCAN+rVV10": {"highest_filled": -5.68, "lowest_empty": -1.39}, "HSE06-D3(BJ)": {"highest_filled": -6.37, "lowest_empty": -1.07}}}}, "precursor_on_the_clean_surfaces": {"Ru(0001)": {"cell": "1.57 nm², 100 atoms before the gas, 3×3 k-points and 540 eV", "whole_molecule": {"held_by": "4 bonds between its Hf and the face's Ru and 3 bonds between its O and the face's Ru", "shortest_distances_Å": {"its Hf to the face's Ru": 2.63, "its O to the face's Ru": 2.14}, "its_most_stretched_bond": "Hf–O, by 12%", "bader_charge_of_the_bound_molecule_e": -0.17, "binding_energy_eV": {"r²SCAN+rVV10": -3.5, "rev-vdW-DF2": -2.71, "optB88-vdW": -2.9, "spread": "0.79 eV (23%)"}, "vibrations": "calculated", "desorption": {"log10_prefactor_per_second_at_250_C": 22.3, "log10_rate_constant_per_second": {"r²SCAN+rVV10": [-19.9, -11.8, -6.3], "rev-vdW-DF2": [-10.5, -4.2, 0.0], "optB88-vdW": [-12.7, -6.0, -1.5], "spread": [9.4, 7.6, 6.3]}}}, "fastest_reaction_by_r²SCAN+rVV10_at_250_C": {"equation": "Hf(OiPr)₄ → C₁₂H₂₇HfO₄* + H*, by C–H scission", "doubts": ["Some of these results are doubtful; see the notes after them."], "sort": "scission of one of its C–H bonds", "lengths_at_its_top_Å": {"C–H, parting": 1.48}, "bader_charge_of_the_gas's_atoms_at_its_end_e": -0.51, "reaction_energy_eV": {"r²SCAN+rVV10": -3.67, "rev-vdW-DF2": -2.85, "optB88-vdW": -2.91, "spread": "0.82 eV (22%)"}, "vibrations": "calculated and estimated", "log10_prefactor_per_second_at_250_C": 13.8, "notes_on_the_results": {"doubts": ["By r²SCAN+rVV10 at 250 °C its H could return within a second, so its rate holds only if that H is carried off."]}}, "other_reactions": [{"equation": "Hf(OiPr)₄ → Hf(OiPr)₃* + OiPr*", "doubts": ["Some of these results are doubtful; see the notes after them."], "r²SCAN+rVV10": {"reaction_energy_eV": -3.37}, "notes_on_the_results": {"doubts": ["At 250 °C its product mostly falls back.", "Its saddle is very loose, or another motion's.", "Its reaction energy is that of a lower form of the product, to which no way was calculated."]}}]}, "HfO₂": {"cell": "2.39 nm², 210 atoms before the gas, 1×1 k-points and 540 eV", "whole_molecule": {"held_by": "2 bonds between its Hf and the face's O, 1 bond between its O and the face's Hf and 2 hydrogen bonds between its O and the face's H", "shortest_distances_Å": {"its Hf to the face's O": 2.16, "its O to the face's Hf": 2.18, "its O to the face's H": 1.6}, "its_most_stretched_bond": "Hf–O, by 11%", "bader_charge_of_the_bound_molecule_e": 0.02, "binding_energy_eV": {"r²SCAN+rVV10": -3.46, "rev-vdW-DF2": -2.86, "optB88-vdW": -3.36, "HSE06-D3(BJ)": -3.51, "ωB97M-V": -3.6, "spread": "0.74 eV (21%)"}, "vibrations": "calculated", "desorption": {"log10_prefactor_per_second_at_250_C": 23.5, "log10_rate_constant_per_second": {"r²SCAN+rVV10": [-17.0, -9.3, -4.0], "rev-vdW-DF2": [-9.9, -3.5, 0.8], "optB88-vdW": [-15.8, -8.3, -3.2], "HSE06-D3(BJ)": [-17.6, -9.7, -4.4], "ωB97M-V": [-18.7, -10.6, -5.2], "spread": [8.8, 7.1, 6.0]}}}, "fastest_reaction_by_r²SCAN+rVV10_at_250_C": {"equation": "O–H* + Hf(OiPr)₄ → O–Hf(OiPr)₃* + iPrOH", "sort": "exchange of its OiPr with the face's O–H", "lengths_at_its_top_Å": {"O–H, parting": 1.26, "H–O, forming": 1.17, "Hf–O, forming": 2.12}, "reaction_energy_with_the_by_product_in_the_gas_eV": {"r²SCAN+rVV10": -1.94, "rev-vdW-DF2": -1.5, "optB88-vdW": -1.84, "HSE06-D3(BJ)": -2.01, "ωB97M-V": -2.01, "spread": "0.51 eV (26%)"}, "the_same_with_the_product_settled_to_a_lower_form_which_the_rates_do_not_use_eV": {"r²SCAN+rVV10": -2.05, "rev-vdW-DF2": -1.64, "optB88-vdW": -1.95, "HSE06-D3(BJ)": -2.12, "ωB97M-V": -2.12, "spread": "0.48 eV (23%)"}, "desorption_barrier_of_the_by_product_eV": {"r²SCAN+rVV10": 0.87, "rev-vdW-DF2": 0.74, "optB88-vdW": 0.89, "HSE06-D3(BJ)": 0.81, "ωB97M-V": 0.94, "spread": "0.20 eV (23%)"}, "vibrations": "calculated", "log10_prefactor_per_second_at_250_C": 12.7}, "other_reactions": [{"equation": "Hf(OiPr)₄ → Hf(OiPr)₃* + OiPr*", "doubts": ["Some of these results are doubtful; see the notes after them."], "r²SCAN+rVV10": {"reaction_energy_eV": -2.81}, "notes_on_the_results": {"doubts": ["At 250 °C its product mostly falls back.", "Its saddle is very loose, or another motion's."]}}]}}, "inhibitor_on_the_clean_surfaces": {"Ru(0001)": {"cell": "1.01 nm², 64 atoms before the gas, 3×3 k-points and 510 eV", "whole_molecule": {"held_by": "1 bond between its N and the face's Ru", "shortest_distances_Å": {"its N to the face's Ru": 2.35}, "its_most_stretched_bond": "Si–N, by 5%", "bader_charge_of_the_bound_molecule_e": 0.03, "binding_energy_eV": {"r²SCAN+rVV10": -1.45, "rev-vdW-DF2": -1.1, "optB88-vdW": -1.15, "spread": "0.35 eV (24%)"}, "vibrations": "calculated", "desorption": {"log10_prefactor_per_second_at_250_C": 18.7, "log10_rate_constant_per_second": {"r²SCAN+rVV10": [1.7, 5.0, 7.2], "rev-vdW-DF2": [5.9, 8.4, 10.0], "optB88-vdW": [5.3, 7.9, 9.6], "spread": [4.2, 3.4, 2.8]}}}, "fastest_reaction_by_r²SCAN+rVV10_at_250_C": {"equation": "SiMe₃(NMe₂) → C₅H₁₄NSi* + H*, by C–H scission", "doubts": ["Some of these results are doubtful; see the notes after them."], "sort": "scission of one of its C–H bonds", "lengths_at_its_top_Å": {"C–H, parting": 1.45}, "bader_charge_of_the_gas's_atoms_at_its_end_e": -0.6, "reaction_energy_eV": {"r²SCAN+rVV10": -2.25, "rev-vdW-DF2": -1.81, "optB88-vdW": -1.68, "spread": "0.57 eV (25%)"}, "vibrations": "calculated", "log10_prefactor_per_second_at_250_C": 12.0, "notes_on_the_results": {"doubts": ["Its reaction energy is that of a lower form of the product, to which no way was calculated."]}}, "other_reactions": [{"equation": "SiMe₃(NMe₂) → SiMe₃* + NMe₂*", "doubts": ["Some of these results are doubtful; see the notes after them."], "r²SCAN+rVV10": {"reaction_energy_eV": -2.14}, "notes_on_the_results": {"doubts": ["No path was found.", "On its path the molecule comes near its periodic image, so the values include that contact.", "Its reaction energy is that of a lower form of the product, to which no way was calculated."]}}]}, "HfO₂": {"whole_molecule": {"held_by": "1 bond between its N and the face's Hf", "shortest_distances_Å": {"its N to the face's Hf": 2.73}, "its_most_stretched_bond": "Si–N, by 4%", "bader_charge_of_the_bound_molecule_e": 0.02, "binding_energy_eV": {"r²SCAN+rVV10": -1.17, "rev-vdW-DF2": -0.89, "optB88-vdW": -1.18, "HSE06-D3(BJ)": -1.27, "ωB97M-V": -1.31, "spread": "0.42 eV (36%)"}, "vibrations": "calculated", "desorption": {"log10_prefactor_per_second_at_250_C": 19.3, "log10_rate_constant_per_second": {"r²SCAN+rVV10": [6.9, 9.3, 10.9], "rev-vdW-DF2": [10.4, 12.1, "at once"], "optB88-vdW": [6.9, 9.3, 10.9], "HSE06-D3(BJ)": [5.8, 8.4, 10.1], "ωB97M-V": [5.3, 8.0, 9.8], "spread": [5.1, 4.1, null]}}}, "fastest_reaction_by_r²SCAN+rVV10_at_250_C": {"equation": "O–H* + SiMe₃(NMe₂) → O–SiMe₃* + HNMe₂", "sort": "exchange of its NMe₂ with the face's O–H", "lengths_at_its_top_Å": {"O–H, parting": 1.67, "H–N, forming": 1.04, "Si–O, forming": 1.85}, "reaction_energy_with_the_by_product_in_the_gas_eV": {"r²SCAN+rVV10": -0.96, "rev-vdW-DF2": -0.85, "optB88-vdW": -0.94, "HSE06-D3(BJ)": -1.02, "ωB97M-V": -0.95, "spread": "0.17 eV (18%)"}, "desorption_barrier_of_the_by_product_eV": {"r²SCAN+rVV10": 0.95, "rev-vdW-DF2": 0.84, "optB88-vdW": 1.01, "HSE06-D3(BJ)": 0.97, "ωB97M-V": 0.93, "spread": "0.17 eV (18%)"}, "vibrations": "calculated", "log10_prefactor_per_second_at_250_C": 11.8}, "other_reactions": [{"equation": "SiMe₃(NMe₂) → SiMe₃* + NMe₂*, with further changes of bonds", "doubts": ["Some of these results are doubtful; see the notes after them."], "r²SCAN+rVV10": {"reaction_energy_eV": -1.41}, "notes_on_the_results": {"doubts": ["Bonds other than its own changed too, and the energies include that.", "Its reaction energy is that of a lower form of the product, to which no way was calculated."]}}]}}, "inhibitor_layers": {"Ru(0001)": {"form": "a layer of SiC₅H₁₄N from SiMe₃(NMe₂), held by C–Ru and N–Ru bonds (SiMe₃(NMe₂) → SiC₅H₁₄N* + ½ H₂)", "molecules_in_the_cell": 3, "molecules_per_nm2": 1.9, "height_Å": 5.4, "bonds_to_the_face": {"C–Ru": {"for_each_molecule": 3.0, "mean_Å": 2.33}, "N–Ru": {"for_each_molecule": 1.0, "mean_Å": 2.34}}, "share_of_the_face_hidden_from_above": 0.8, "widest_opening_from_above_Å": 1.8, "widest_opening_with_one_missing_Å": 7.6, "energy_of_adding_the_first_eV": {"r²SCAN+rVV10": -1.65, "rev-vdW-DF2": -1.35, "optB88-vdW": -1.29, "spread": "0.36 eV (22%)"}, "loss_by_heat": {"equation": "C₅H₁₄NSi* → CH₂* + C₄H₁₂NSi*", "doubts": ["Only the scission of one of each molecule's Si–C bonds was searched. Its other bonds may part far sooner.", "Some of these results are doubtful; see the notes after them."], "reaction_energy_eV": {"r²SCAN+rVV10": -0.73, "rev-vdW-DF2": -0.68, "optB88-vdW": -0.59, "spread": "0.14 eV (19%)"}, "vibrations": "calculated and estimated", "log10_rate_of_crossing_its_top_per_molecule_per_second": {"r²SCAN+rVV10": [10.1, 10.6, 11.0], "rev-vdW-DF2": [10.3, 10.8, 11.1], "optB88-vdW": [9.4, 10.1, 10.5], "spread": [0.9, 0.7, 0.6]}, "notes_on_the_results": {"doubts": ["By r²SCAN+rVV10 at 250 °C its product mostly falls back, so its rate of crossing is an upper limit on its decomposing by this path.", "Another proposed path, which might be lower, came to nothing in DFT.", "In C₅H₁₄NSi* → CH₂* + C₄H₁₂NSi* nothing was followed to the gas. Its products were reached by no joined path, and may still lie far above their lowest places. So the molecule may decompose nearly as fast as it crosses that top.", "Its reaction energy is that of a lower form of the product, to which no way was calculated."]}}, "loss_by_H₂O": {"equation": "C₅H₁₄NSi* + H₂O → SiMe₃(NMe₂) + OH*", "doubts": ["Some of these results are doubtful; see the notes after them."], "reaction_energy_with_the_by_product_in_the_gas_eV": {"r²SCAN+rVV10": 0.86, "rev-vdW-DF2": 0.68, "optB88-vdW": 0.64, "spread": "0.22 eV (26%)"}, "the_same_with_the_product_settled_to_a_lower_form_which_the_rates_do_not_use_eV": {"r²SCAN+rVV10": 0.73, "rev-vdW-DF2": 0.61, "optB88-vdW": 0.6, "spread": "0.13 eV (18%)"}, "vibrations": "calculated", "log10_rate_per_molecule_per_second": {"r²SCAN+rVV10": [-1.7, -0.8, -0.2], "rev-vdW-DF2": [-3.2, -2.1, -1.3], "optB88-vdW": [-2.2, -1.3, -0.6], "spread": [1.5, 1.3, 1.1]}, "notes_on_the_results": {"doubts": ["The layer is crowded, in that its weakest molecule gains 0.4 eV less than a lone one in r²SCAN+rVV10. Any one molecule's loss can relieve that, so a fast loss may only thin the layer."]}}}, "HfO₂": {"height_Å": 3.5, "bonds_to_the_face": {"Si–O": {"for_each_molecule": 1.0, "mean_Å": 1.66}}, "share_of_the_face_hidden_from_above": 0.76, "widest_opening_from_above_Å": 3.5, "widest_opening_with_one_missing_Å": 5.1, "face's_protons_left_in_the_cell": {"O–H": 5}, "energy_of_adding_the_first_eV": {"r²SCAN+rVV10": -1.02, "rev-vdW-DF2": -0.89, "optB88-vdW": -1.01, "HSE06-D3(BJ)": -1.08, "ωB97M-V": -1.03, "spread": "0.19 eV (19%)"}, "loss_by_heat": {"equation": "C₃H₉OSi* + H* → C₃H₁₀OSi", "note": "In r²SCAN+rVV10 its top is crossed far faster than this, and the rate is set by the escape of what leaves.", "reaction_energy_with_the_by_product_adsorbed_eV": {"r²SCAN+rVV10": 0.79, "rev-vdW-DF2": 0.72, "optB88-vdW": 0.72, "HSE06-D3(BJ)": 0.78, "ωB97M-V": 0.82, "spread": "0.10 eV (13%)"}, "reaction_energy_with_the_by_product_in_the_gas_eV": {"r²SCAN+rVV10": 2.28, "rev-vdW-DF2": 2.02, "optB88-vdW": 2.25, "HSE06-D3(BJ)": 2.31, "ωB97M-V": 2.36, "spread": "0.34 eV (15%)"}, "vibrations": "calculated", "log10_rate_per_molecule_per_second": {"r²SCAN+rVV10": [-7.8, -2.8, 0.5], "rev-vdW-DF2": [-4.7, -0.3, 2.6], "optB88-vdW": [-7.4, 0.8], "HSE06-D3(BJ)": [-8.2, -3.1, 0.3], "ωB97M-V": [-8.7, -3.6, -0.1]}}, "loss_by_H₂O": {"equation": "C₃H₉OSi* + H₂O → C₃H₁₀OSi + OH*", "reaction_energy_with_the_by_product_in_the_gas_eV": {"r²SCAN+rVV10": 0.47, "rev-vdW-DF2": 0.45, "optB88-vdW": 0.6, "HSE06-D3(BJ)": 0.62, "ωB97M-V": 0.55, "spread": "0.17 eV (36%)"}, "vibrations": "calculated", "log10_rate_per_molecule_per_second": {"r²SCAN+rVV10": [0.6, 1.0, 1.1], "rev-vdW-DF2": [0.1, 0.3, 0.5], "optB88-vdW": [0.1, 0.5, 0.7], "HSE06-D3(BJ)": [-0.7, -0.3, 0.0], "ωB97M-V": [-0.4, 0.3, 0.5], "spread": [1.3, 1.3, 1.1]}}}}, "precursor_on_a_full_layer": {"Ru(0001)": {"note": "These take the layer as given, though r²SCAN+rVV10 doesn't show it to stay at 150 or 250 or 350 °C.", "cell": "1.57 nm², with 163 atoms in the slab and its layer, 2×2 k-points and a cutoff of 540 eV", "not_searched": ["The products of scission of its Hf–OiPr bond didn't keep their bonds as DFT relaxed them."], "whole_molecule": {"held_by": "no bond or hydrogen bond, going by distances", "shortest_distances_Å": {"its O to an inhibitor's H": 2.47}, "height_of_its_Hf_above_the_undisturbed_layer's_highest_heavy_atom_Å": 2.5, "bader_charge_of_the_bound_molecule_e": -0.02, "binding_energy_eV": {"r²SCAN+rVV10": -0.86, "rev-vdW-DF2": -0.75, "optB88-vdW": -1.11, "spread": "0.36 eV (42%)"}, "vibrations": "estimated", "desorption": {"log10_prefactor_per_second_at_250_C": 19.9, "log10_rate_constant_per_second": {"r²SCAN+rVV10": [11.0, 12.7, "at once"], "rev-vdW-DF2": [12.3, "at once", "at once"], "optB88-vdW": [8.0, 10.3, 11.8], "spread": [4.3, null, null]}}}, "fastest_reaction_by_r²SCAN+rVV10_at_250_C": {"equation": "Hf(OiPr)₄ → C₁₂H₂₇HfO₄* + H*, by C–H scission", "doubts": ["Some of these results are doubtful; see the notes after them."], "sort": "scission of one of its C–H bonds", "lengths_at_its_top_Å": {"C–H, parting": 1.53}, "reaction_energy_eV": {"r²SCAN+rVV10": -0.58, "rev-vdW-DF2": -0.31, "optB88-vdW": -0.72, "spread": "0.41 eV (71%)"}, "vibrations": "estimated", "log10_prefactor_per_second_at_250_C": 11.0, "notes_on_the_results": {"doubts": ["By r²SCAN+rVV10 at 250 °C its H could return within a second, so its rate holds only if that H is carried off.", "Its saddle wasn't followed down to the reactants and the products.", "The search moved inhibitors by up to 3.6 Å across the face, and the energies include that. No barrier to those moves was calculated, so the layer may block more than this shows."]}}, "other_reactions": [{"equation": "[C₅H₁₄NSi]* + Hf(OiPr)₄ → OiPr* + [C₅H₁₄NSi]Hf(OiPr)₃*, where the inhibitor's group is in square brackets", "doubts": ["Some of these results are doubtful; see the notes after them."], "r²SCAN+rVV10": {"reaction_energy_eV": 0.25}, "notes_on_the_results": {"doubts": ["At 250 °C its product mostly falls back.", "Its saddle wasn't followed down to the reactants and the products."]}}]}, "HfO₂": {"note": "These take the layer as given, though r²SCAN+rVV10 doesn't show it to stay at 350 °C.", "doubts": ["Some of these results are doubtful; see the notes after them."], "not_searched": ["The clean face's reaction Hf(OiPr)₄ → Hf(OiPr)₃* + OiPr* wasn't searched here."], "whole_molecule": {"held_by": "no bond or hydrogen bond, going by distances", "shortest_distances_Å": {"its H to the face's H": 2.0}, "height_of_its_Hf_above_the_undisturbed_layer's_highest_heavy_atom_Å": 1.3, "bader_charge_of_the_bound_molecule_e": 0.0, "binding_energy_eV": {"r²SCAN+rVV10": -1.06, "rev-vdW-DF2": -0.88, "optB88-vdW": -1.46, "HSE06-D3(BJ)": -1.18, "ωB97M-V": -1.24, "spread": "0.58 eV (55%)"}, "vibrations": "estimated", "desorption": {"log10_prefactor_per_second_at_250_C": 19.9, "log10_rate_constant_per_second": {"r²SCAN+rVV10": [8.6, 10.8, 12.2], "rev-vdW-DF2": [10.8, 12.5, "at once"], "optB88-vdW": [3.9, 6.9, 9.0], "HSE06-D3(BJ)": [7.1, 9.6, 11.2], "ωB97M-V": [6.4, 9.0, 10.7], "spread": [6.9, 5.6, null]}}}, "other_reactions": [{"equation": "O–[C₃H₉Si]* + Hf(OiPr)₄ → O–Hf(OiPr)₃* + [C₃H₉Si]OiPr, where the inhibitor's group is in square brackets", "r²SCAN+rVV10": {"reaction_energy_with_the_by_product_in_the_gas_eV": -0.56}}], "notes_on_the_results": {"doubts": ["The bound precursor comes within 2.4 Å of its periodic image, so its energy includes that contact."]}}}, "precursor_on_a_layer_with_one_molecule_missing": {"Ru(0001)": {"note": "These take the layer as given, though r²SCAN+rVV10 doesn't show it to stay at 150 or 250 or 350 °C.", "cell": "1.57 nm², with 142 atoms in the slab and its layer, 2×2 k-points and a cutoff of 540 eV", "not_searched": ["No further reaction was searched, since in the learned potential the precursor reacts freely with the face itself."], "whole_molecule": {"held_by": "bonding of its Hf to the face's Ru and bonding of its O to the face's Ru", "shortest_distances_Å": {"its O to the face's Ru": 2.12, "its Hf to the face's Ru": 2.81}, "height_of_its_Hf_above_the_undisturbed_layer's_highest_heavy_atom_Å": -2.0, "bader_charge_of_the_bound_molecule_e": -0.23, "binding_energy_eV": {"r²SCAN+rVV10": -2.28, "rev-vdW-DF2": -1.57, "optB88-vdW": -1.96, "spread": "0.71 eV (31%)"}, "vibrations": "estimated", "desorption": {"log10_prefactor_per_second_at_250_C": 24.1, "log10_rate_constant_per_second": {"r²SCAN+rVV10": [-2.3, 2.8, 6.2], "rev-vdW-DF2": [6.3, 9.7, 12.0], "optB88-vdW": [1.6, 5.9, 8.8], "spread": [8.6, 6.9, 5.8]}}}, "fastest_reaction_by_r²SCAN+rVV10_at_250_C": {"equation": "Hf(OiPr)₄ → C₁₂H₂₇HfO₄* + H*, by C–H scission", "doubts": ["Some of these results are doubtful; see the notes after them."], "sort": "scission of one of its C–H bonds", "lengths_at_its_top_Å": {"C–H, parting": 1.56}, "reaction_energy_eV": {"r²SCAN+rVV10": -2.22, "rev-vdW-DF2": -1.51, "optB88-vdW": -1.86, "spread": "0.71 eV (32%)"}, "vibrations": "estimated", "log10_prefactor_per_second_at_250_C": 13.0, "notes_on_the_results": {"doubts": ["By r²SCAN+rVV10 at 250 °C its H could return within a second, so its rate holds only if that H is carried off."]}}}, "HfO₂": {"note": "These take the layer as given, though r²SCAN+rVV10 doesn't show it to stay at 350 °C.", "not_searched": ["The clean face's reaction Hf(OiPr)₄ → Hf(OiPr)₃* + OiPr* wasn't searched here."], "whole_molecule": {"held_by": "no bond or hydrogen bond, going by distances", "shortest_distances_Å": {"its Hf to an inhibitor's H": 3.04}, "height_of_its_Hf_above_the_undisturbed_layer's_highest_heavy_atom_Å": -0.2, "bader_charge_of_the_bound_molecule_e": 0.0, "binding_energy_eV": {"r²SCAN+rVV10": -1.24, "rev-vdW-DF2": -1.05, "optB88-vdW": -1.59, "HSE06-D3(BJ)": -1.42, "ωB97M-V": -1.38, "spread": "0.54 eV (44%)"}, "vibrations": "estimated", "desorption": {"log10_prefactor_per_second_at_250_C": 19.9, "log10_rate_constant_per_second": {"r²SCAN+rVV10": [6.5, 9.1, 10.8], "rev-vdW-DF2": [8.7, 10.9, 12.3], "optB88-vdW": [2.2, 5.6, 7.9], "HSE06-D3(BJ)": [4.3, 7.3, 9.3], "ωB97M-V": [4.7, 7.7, 9.6], "spread": [6.5, 5.3, 4.4]}}}, "fastest_reaction_by_r²SCAN+rVV10_at_250_C": {"equation": "O–[C₃H₉Si]* + Hf(OiPr)₄ → O–Hf(OiPr)₃* + [C₃H₉Si]OiPr, where the inhibitor's group is in square brackets", "doubts": ["Some of these results are doubtful; see the notes after them."], "sort": "an attack across the Si–O bond that anchors the inhibitor", "reaction_energy_with_the_by_product_in_the_gas_eV": {"r²SCAN+rVV10": -1.2, "rev-vdW-DF2": -1.02, "optB88-vdW": -1.27, "HSE06-D3(BJ)": -1.22, "ωB97M-V": -1.17, "spread": "0.25 eV (21%)"}, "desorption_barrier_of_the_by_product_eV": {"r²SCAN+rVV10": 0.76, "rev-vdW-DF2": 0.49, "optB88-vdW": 0.93, "HSE06-D3(BJ)": 0.76, "ωB97M-V": 1.04, "spread": "0.55 eV (72%)"}, "vibrations": "estimated", "notes_on_the_results": {"doubts": ["No barrier was found on the path to its product, so its rate is an upper limit.", "That nothing hinders its way from the gas is the learned potential's finding alone."]}}, "other_reactions": [{"equation": "O–H* + Hf(OiPr)₄ → O–Hf(OiPr)₃* + iPrOH", "r²SCAN+rVV10": {"reaction_energy_with_the_by_product_in_the_gas_eV": -0.78}}, {"equation": "Hf(OiPr)₄ → its products* (H–O formed)", "doubts": ["Some of these results are doubtful; see the notes after them."], "r²SCAN+rVV10": {"reaction_energy_eV": -1.86}, "notes_on_the_results": {"doubts": ["No barrier was found.", "At 250 °C its product mostly falls back.", "That nothing hinders its way from the gas is the learned potential's finding alone.", "Other bonds changed too, or an inhibitor was pushed up, and the energies include that."]}}]}}, "comparison": {"about": "These are calculated steps on ideal slabs, and no forecast of whether or where a film grows, even where the methods agree. A rule that we built on such steps called 22 of 50 published cases of selective deposition rightly (44%), where always saying “no selectivity” gets 25. What follows comes from the same states as the rates above. The precursor's uptake is how often an empty site gains it for at least a second. Where the bound molecule stays that long, every collision is assumed to count, less any that a calculated saddle before that state turns back. Otherwise it's the collisions times the chance of its likeliest reaction that leaves its central atom there. It has a range where a product can fall back or carry that atom off, or where the whole molecule, if it ignored its neighbours, would fill most sites but leaves within a second, as the further step that uses that state up takes a second or no time. Where r²SCAN+rVV10 has a by-product leave within that second, its calculated exit is the further step, and gives no range. By our own criterion the inhibitor stays where a lone molecule takes the layer's form within 100 s at 100 Pa, and then can't return to the gas within a second. A form that loses an H to a metal, or an acidic one to a bare metallic nitride's N or a metal's adsorbed O (whose hop to the metal is assumed), stays instead unless it's over 0.2 eV uphill in free energy, with that H adsorbed or gone as H₂ at 0.1 Pa, and always where we lack the H's energy. The layer is then taken to be complete, unless heat removes one of its molecules, or takes one over the top of a scission on a metal (other than a β hydrogen's), within a second, which may only thin it, and the precursor then has no rate. Nor has it where a form that wouldn't last crosses such a top, or loses one of two fragments other than H, sooner than it returns to the gas. Otherwise, where no form stays the surface is taken to be clean, though a few molecules may still break there, and where only another form does, whose layer wasn't calculated, the precursor has no rate. A layer is full by our own cut-off on what a further molecule gains, and a missing molecule's site is as it was before the inhibitor came. Further bonds, cross-links and reactions of a molecule's leftover ligands are left out, and only a few sorts of loss were searched. A form that has given off a by-product is assumed not to return, though on a hydroxylated oxide it might, by taking a neighbouring OH's proton.", "the_inhibitor's_fate": {"Ru(0001)": {"note": "These leave out a possible way of decomposing, which wasn't searched.", "r²SCAN+rVV10": ["thins or decomposes", "thins or decomposes", "thins or decomposes"], "rev-vdW-DF2": ["thins or decomposes", "thins or decomposes", "thins or decomposes"], "optB88-vdW": ["thins or decomposes", "thins or decomposes", "thins or decomposes"]}, "HfO₂": {"r²SCAN+rVV10": ["stays", "stays", "thins or decomposes"], "rev-vdW-DF2": ["stays", "stays", "thins or decomposes"], "optB88-vdW": ["stays", "stays", "thins or decomposes"], "HSE06-D3(BJ)": ["stays", "stays", "thins or decomposes"], "ωB97M-V": ["stays", "stays", "stays"]}}, "log10_of_the_precursor's_uptake_on_Ru(0001)_over_that_on_HfO₂": {"without the inhibitor": {"r²SCAN+rVV10": [0.0, 0.0, 0.0], "rev-vdW-DF2": [0.0, 0.0, 0.0], "optB88-vdW": [0.0, 0.0, 0.0], "spread": [0.0, 0.0, 0.0]}}, "at_250_C": {"the inhibitor": "By r²SCAN+rVV10, on Ru(0001) the inhibitor thins or decomposes, and on HfO₂ it stays. On Ru(0001) heat breaks up a better-held molecule of the layer in very roughly 10^-11 s (C₅H₁₄NSi* → CH₂* + C₄H₁₂NSi*, -0.7 eV), though its fragments may rejoin. What that leaves can differ from the calculated gap. On Ru(0001) H₂O removes a better-held molecule of the layer in about 10^1 s (C₅H₁₄NSi* + H₂O → SiMe₃(NMe₂) + OH*, +0.9 eV), which may only thin it, as it's crowded. What that leaves can differ from the calculated gap. On HfO₂ heat removes a better-held molecule of the layer in about 10^3 s (C₃H₉OSi* + H* → C₃H₁₀OSi, +2.3 eV). What that leaves can differ from the calculated gap. On HfO₂ H₂O removes a better-held molecule of the layer in about 10^-1 s (C₃H₉OSi* + H₂O → C₃H₁₀OSi + OH*, +0.5 eV). What that leaves can differ from the calculated gap. On HfO₂ one more molecule would still lower the free energy, by about 0.8 eV, so a real layer is probably denser, and may block better. The film's own surface is like HfO₂, so in this model further doses of the inhibitor would fare on the film as they do there.", "without the inhibitor": "By r²SCAN+rVV10, on Ru(0001) the precursor binds by 3.5 eV and stays, and is assumed to be taken up at every collision, which is an upper limit, as any barrier on its way in is left out. On HfO₂ the precursor binds by 3.5 eV and stays, and is assumed to be taken up at every collision, which is an upper limit, as any barrier on its way in is left out. Its calculated uptake is within tenfold on the two by all 3 methods. It's over 1 s⁻¹ on both by all 3 methods."}}, "run_times": {"about": "Measured hours of all the calculations that this pair draws on, most of which other records share. A card is a GPU.", "programs": ["dft", "dft", "PET-MAD-S 1.6.0", "dft-python", "simple-dftd3 1.7"], "r²SCAN+rVV10": {"core_hours": 4320.62}, "rev-vdW-DF2": {"core_hours": 260.77}, "optB88-vdW": {"core_hours": 321.24}, "HSE06-D3(BJ)": {"core_hours": 264.19, "card_hours": 0.3}, "ωB97M-V": {"core_hours": 1472.59, "card_hours": 0.56}, "searches, and other runs": {"core_hours": 1497.14, "card_hours": 0.33}}}